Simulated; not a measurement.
{"formula": "RaFeCl4", "space_group": "I4_122", "property": "refractive index and optical absorption", "method": {"name": "r²SCAN+U+rVV10 by independent particles, moved to HSE06's gap, without excitons, local fields, phonons or spin–orbit coupling", "program": "dft", "known_error": "We have no test on magnets, and in our tests on 54 other crystals with direct gaps over 1.2 eV, it missed the refractive index measured below the gap by 3% on average."}, "notes": ["In a magnet one shift for all transitions is crude, and those within an ion's own shell, which colour many such crystals, are missing.", "The onsets share the error of HSE06's gap. In our tests on 44 magnetic insulators of 3d metals, HSE06 missed the measured gap, mostly an edge of absorption, by 0.7 eV on average, and was usually too wide.", "Coordinates of k are in the reciprocal axes of the conventional cell.", "The remaining notes are on the crystal's structure and ground state.", "Nearly all the compounds of Ra from which the hull is built are copies of like elements' compounds, so a missing competing phase is likelier than usual.", "In our tests on five chlorides and bromides, the gap in r²SCAN with a U was up to 1.5 eV too narrow.", "r²SCAN+U+rVV10 can choose the wrong magnetic order, or give one to a crystal that really has none.", "With a U, an order of the d orbitals can distort a crystal far more than it really does."], "values": {"refractive_index_at_long_wavelengths": 1.66, "electronic_permittivity": 2.74, "refractive_index_at_589_nm": 1.68, "refractive_index_at_589_nm_by_polarisation": {"across c": 1.67, "along c": 1.7}, "birefringence_at_long_wavelengths": 0.032, "birefringence_at_589_nm": 0.035, "abbe_number": 39, "onset_of_direct_absorption_at_1_per_μm_eV": 4.04, "onset_above_band_gap_eV": 0.39, "onset_of_direct_absorption_at_10_per_μm_eV": 5.53, "direct_absorption_at_589_nm_per_μm": 0, "efficiency_of_an_ideal_solar_cell_0.5_μm_thick_by_direct_absorption_percent": 0.0}, "structure": {"cell": {"a": 9.835, "c": 8.375}, "sites": [["Ra", "4a", 0, 0, 0], ["Fe", "4b", 0, 0, 0.5], ["Cl", "16g", 0.0064, 0.6825, 0.9243]], "relaxed_in": "r²SCAN+U+rVV10 (U = 2.5 eV on Fe)", "starting_structure": "a guess, made by putting other elements into a known structure and scaling its cell"}, "ground_state": {"method": "r²SCAN+U+rVV10", "program": "dft", "energy_above_hull_meV_per_atom": 82, "magnetic_order": "antiferromagnetic"}, "notes_on_the_results": {"notes": ["Every transition is moved up by 0.71 eV, which makes the least direct gap 3.72 eV, as in HSE06. The band gap in HSE06 is 3.65 eV, and without phonons nothing is absorbed between the two.", "The transition across r²SCAN+U+rVV10's least direct gap, at a point near k = (0.51, 0.44, 0.42), is forbidden or nearly so: its Kane energy 2|p|²/m is under 0.01 eV. No transition at that point up to 3.0 eV higher has a mean Kane energy of 1 eV.", "Direct absorption that is under 1 per μm, but can still matter in a thick piece, begins at the least direct gap of 3.72 eV.", "The polarisations' onsets lie close together: their spread, from where one reaches 1 per μm to where all do, is 0.05 eV.", "Up to 11 eV, the mean ε₂, smoothed by 0.1 eV, has peaks of 0.20 at 4.1 eV, 0.78 at 6.0 eV, 1.7 at 7.4 eV and 4.3 at 9.3 eV.", "The remaining notes are on the crystal's structure and ground state.", "The crystal's relaxation began in space group I4_1/amd with 12 atoms in the primitive cell, and didn't keep that symmetry."]}, "run_times": {"this_property": ["HSE06 single point with band energies (12 atoms, 3×3×3 k-mesh, bands at 5 k-points, spin-polarised): 60 s on 32 vCPUs (Intel Xeon).", "r²SCAN+U+rVV10 single point with independent-particle optics, 2 runs (12 atoms, 5×5×5 k-mesh, spin-polarised): 90 s (1 k-point for the optics, 49 empty bands) and 9.5 min (90 empty bands, k·p interpolation between the k-points) on 16 vCPUs (Intel Xeon).", "Together these used 3.5 vCPU-hours."]}}